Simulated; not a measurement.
{"formula": "Ca3AgZn8", "space_group": "R3m", "property": "Bader charges", "method": {"name": "r²SCAN, with Bader's analysis of the density", "program": "our DFT code", "known_error": "In our tests on over 100 crystals, our DFT code's and VASP's mean charges of an element differed by 0.01 e in the median, and by about 0.3 e at most, in perchlorates, where our DFT code's match a calculation with all the electrons."}, "notes": ["Sites are numbered by element in the order of the structure's list, and are given only where an element's atoms differ by 0.05 e or more.", "A Bader charge is not an oxidation state: in a salt it's usually smaller, and in an alloy it also counts how the atoms share the space.", "Our own script averages the atoms' charges, and gives any maximum of the density on a bond between two like atoms of a non-metal or metalloid to those atoms.", "Electrons between the atoms, as in an electride, count as an atom's unless the density has a maximum there."], "structure": {"cell": {"a": 5.361, "c": 26.515}, "sites": [["Ca", "3a", 0, 0, 0], ["Ca", "3a", 0, 0, 0.1269], ["Ca", "3a", 0, 0, 0.5086], ["Ag", "3a", 0, 0, 0.6294], ["Zn", "3a", 0, 0, 0.3147], ["Zn", "3a", 0, 0, 0.8174], ["Zn", "9b", 0.1673, 0.8327, 0.3975], ["Zn", "9b", 0.1671, 0.8329, 0.9001]], "relaxed_in": "r²SCAN", "starting_structure": "a calculated one from the Alexandria database"}, "values": {"mean_charges_e": {"Ca": 1.3, "Ag": -0.41, "Zn": -0.44}, "charges_of_unlike_sites_e": {"Zn1": -0.22, "Zn2": -0.7, "Zn3": -0.49, "Zn4": -0.37}, "mean_basin_volumes_Å3": {"Ca": 13.9, "Ag": 23.2, "Zn": 19.4}}, "ground_state": {"method": "r²SCAN", "program": "our DFT code", "energy_above_hull_meV_per_atom": 59, "magnetic_order": "none"}, "run_times": {"this_property": ["Our DFT code, r²SCAN single point with Bader charges (12 atoms, 500 k-points): 67 s on 4 vCPUs (AMD EPYC)."]}}